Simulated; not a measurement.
{"formula": "VIrPt2", "space_group": "P4/mmm", "property": "Bader charges", "method": {"name": "r²SCAN, with Bader's analysis of the density", "program": "our DFT code", "known_error": "In our tests on over 100 crystals, our DFT code's and VASP's mean charges of an element differed by 0.01 e in the median, and by about 0.3 e at most, in perchlorates, where our DFT code's match a calculation with all the electrons."}, "notes": ["A Bader charge is not an oxidation state: in a salt it's usually smaller, and in an alloy it also counts how the atoms share the space.", "Our own script averages the atoms' charges, and gives any maximum of the density on a bond between two like atoms of a non-metal or metalloid to those atoms.", "Electrons between the atoms, as in an electride, count as an atom's unless the density has a maximum there.", "The values leave out spin–orbit coupling.", "The remaining notes are on the crystal's structure and ground state.", "r²SCAN can give a metal moments that are too large, or that the real one lacks, and can choose the wrong order."], "structure": {"cell": {"a": 3.83, "c": 3.933}, "sites": [["V", "1a", 0, 0, 0], ["Ir", "1c", 0.5, 0.5, 0], ["Pt", "2e", 0, 0.5, 0.5]], "relaxed_in": "r²SCAN", "starting_structure": "a calculated one from the Alexandria database"}, "values": {"mean_charges_e": {"V": 1.4, "Ir": -0.39, "Pt": -0.5}, "mean_basin_volumes_Å3": {"V": 8.9, "Ir": 16.3, "Pt": 16.2}}, "ground_state": {"method": "r²SCAN", "program": "our DFT code", "energy_above_hull_meV_per_atom": 60, "magnetic_order": "ferromagnetic"}, "run_times": {"this_property": ["Our DFT code, r²SCAN single point with Bader charges (4 atoms, 3,456 k-points, spin-polarised): 82 s on 4 vCPUs (AMD EPYC)."]}}